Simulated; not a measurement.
{"formula": "NbMoNi6", "space_group": "Pmm2", "property": "electric field gradients and quadrupole couplings", "method": {"name": "r²SCAN", "program": "our DFT code", "known_error": "In our tests on 74 crystals, 83 quadrupole couplings of various elements lay typically 10% from the measured ones, and within 25% four times in five, though small ones can be far off."}, "notes": ["The gradients are for atoms at rest. Vzz is the tensor's principal value of largest size. A coupling is the size of eQVzz/h, for the isotope's tabulated quadrupole moment Q (Stone, IAEA, INDC(NDS)-0833, 2021). A site's number counts its element's sites in the structure's order.", "The gradient at Ni1, Ni2, Ni3 and Ni4 is less sure than the known error says. In our repeats of gradients over 0.3 × 10²¹ V/m² that passed our other checks, our DFT code's and VASP's sizes differed by over a quarter at 17 of 48 sites of Ni and 12 of 44 of Ir, against 4% of all others."], "caution": "Some of these results are doubtful; see the notes after them.", "structure": {"cell": {"a": 4.212, "b": 5.018, "c": 4.46}, "sites": [["Nb", "1a", 0, 0, 0], ["Mo", "1d", 0.5, 0.5, 0.3044], ["Ni", "1b", 0, 0.5, 0.9856], ["Ni", "1c", 0.5, 0, 0.3333], ["Ni", "2g", 0, 0.2555, 0.4926], ["Ni", "2h", 0.5, 0.2546, 0.8105]], "relaxed_in": "r²SCAN", "starting_structure": "a calculated one from the Materials Project"}, "values": {"sites": {"Nb": {"Vzz_1e21_V_per_m2": 3.6, "asymmetry": 0.21, "Vzz_axis": "along b (towards a neighbouring Ni)", "isotope": "93Nb", "quadrupole_coupling_size_MHz": 27.8, "highest_NQR_line_MHz": 4.62}, "Mo": {"Vzz_1e21_V_per_m2": -2.92, "asymmetry": 0.81, "isotope": "95Mo", "quadrupole_coupling_size_MHz": 1.55, "highest_NQR_line_MHz": 0.424}, "Ni1": {"Vzz_1e21_V_per_m2": 5.5, "asymmetry": 0.43, "isotope": "61Ni", "quadrupole_coupling_size_MHz": 21.5, "highest_NQR_line_MHz": 11.1}, "Ni2": {"Vzz_1e21_V_per_m2": 4.13, "asymmetry": 0.09, "isotope": "61Ni", "quadrupole_coupling_size_MHz": 16.2, "highest_NQR_line_MHz": 8.1}, "Ni3": {"Vzz_1e21_V_per_m2": 0.68, "asymmetry": 0.53, "isotope": "61Ni", "quadrupole_coupling_size_MHz": 2.67, "highest_NQR_line_MHz": 1.39}, "Ni4": {"Vzz_1e21_V_per_m2": 1.51, "asymmetry": 0.61, "isotope": "61Ni", "quadrupole_coupling_size_MHz": 5.92, "highest_NQR_line_MHz": 3.14}}}, "ground_state": {"method": "r²SCAN", "program": "our DFT code", "energy_above_hull_meV_per_atom": 0, "magnetic_order": "none"}, "notes_on_the_results": {"notes": ["By Löwdin's projections, Nb's d orbitals hold 4.49 electrons, and dxy + dx²−y² − (dxz + dyz)/2 − dz² is +0.05, with z along the axis of Vzz. These counts move charge from anions to cations, so they compare only between sites with like neighbours, and to about 0.03 electron. A positive imbalance makes Vzz more positive, but uneven p orbitals, which aren't counted, often outweigh it.", "At Mo, Ni1, Ni2, Ni3 and Ni4, a coarser mesh of k-points may change the gradient by up to a quarter, or by 0.04 × 10²¹ V/m² where it is small.", "Where the asymmetry is near 1, Vzz's sign and axis say little."]}, "run_times": {"this_property": ["Our DFT code, r²SCAN single point with electric field gradients, 2 runs (8 atoms): 30 s (1,980 k-points) and 63 s (4,004 k-points) on 16 vCPUs (AMD EPYC).", "Our DFT code, r²SCAN single point (8 atoms, 896 k-points): 89 s on 4 vCPUs (AMD EPYC).", "Together these used 31 vCPU-minutes."]}}